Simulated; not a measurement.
{"formula": "CsMnFe2Br8", "space_group": "Cm", "property": "refractive index and optical absorption", "method": {"name": "r²SCAN+U+rVV10 by independent particles, moved to HSE06's gap, without excitons, local fields, phonons or spin–orbit coupling", "program": "dft", "known_error": "We have no test on magnets, and in our tests on 54 other crystals with direct gaps over 1.2 eV, it missed the refractive index measured below the gap by 3% on average."}, "notes": ["In a magnet one shift for all transitions is crude, and those within an ion's own shell, which colour many such crystals, are missing.", "The onsets share the error of HSE06's gap. In our tests on 44 magnetic insulators of 3d metals, HSE06 missed the measured gap, mostly an edge of absorption, by 0.7 eV on average, and was usually too wide.", "Coordinates of k are in the reciprocal axes of the conventional cell.", "The remaining notes are on the crystal's structure and ground state.", "In our tests on five chlorides and bromides, the gap in r²SCAN with a U was up to 1.5 eV too narrow.", "r²SCAN+U+rVV10 can choose the wrong magnetic order, or give one to a crystal that really has none.", "With a U, an order of the d orbitals can distort a crystal far more than it really does."], "caution": "The crystal's structure or ground state is in some doubt; see the notes after the results.", "values": {"refractive_index_at_long_wavelengths": 1.93, "electronic_permittivity": 3.72, "refractive_index_at_589_nm": 2.08, "refractive_index_at_589_nm_by_polarisation": {"at 18° from c": 2.01, "along b": 2.07, "at 29° from a": 2.16}, "birefringence_at_long_wavelengths": 0.028, "birefringence_at_589_nm": 0.143, "abbe_number": null, "onset_of_direct_absorption_at_1_per_μm_eV": 1.74, "onset_above_band_gap_eV": 0.22, "onset_of_direct_absorption_at_10_per_μm_eV": 2.83, "direct_absorption_at_589_nm_per_μm": 0, "efficiency_of_an_ideal_solar_cell_0.5_μm_thick_by_direct_absorption_percent": 20.7}, "structure": {"cell": {"a": 10.79, "b": 7.478, "c": 9.923, "beta": 101.03}, "sites": [["Cs", "2a", 0, 0, 0], ["Mn", "2a", 0.0091, 0, 0.523], ["Fe", "2a", 0.3807, 0, 0.7155], ["Fe", "2a", 0.6002, 0, 0.3054], ["Br", "2a", 0.2413, 0, 0.4902], ["Br", "2a", 0.3284, 0, 0.9396], ["Br", "2a", 0.6782, 0, 0.102], ["Br", "2a", 0.7564, 0, 0.5072], ["Br", "4b", 0.0382, 0.2528, 0.7066], ["Br", "4b", 0.4638, 0.2497, 0.3073]], "relaxed_in": "r²SCAN+U+rVV10 (U = 1.7 eV on Mn and 2.5 eV on Fe)", "starting_structure": "a calculated one from the Alexandria database"}, "ground_state": {"method": "r²SCAN+U+rVV10", "program": "dft", "energy_above_hull_meV_per_atom": 72, "magnetic_order": "ferrimagnetic", "kind_of_order_is_decided_in_this_method": false}, "notes_on_the_results": {"notes": ["Every transition is moved up by 0.58 eV, which makes the least direct gap 1.54 eV, as in HSE06. That is also its band gap, to within 0.02 eV.", "The transition across r²SCAN+U+rVV10's least direct gap, at a point near k = (0.03, 0.55, −0.03), is forbidden or nearly so: its Kane energy 2|p|²/m is under 0.01 eV. No transition at that point up to 3.0 eV higher has a mean Kane energy of 1 eV.", "The polarisations' onsets lie close together: their spread, from where one reaches 1 per μm to where all do, is 0.01 eV.", "Up to 9 eV, the mean ε₂, smoothed by 0.1 eV, has peaks of 0.33 at 1.9 eV, 1.2 at 2.6 eV and 1.5 at 3.4 eV.", "The mean index rises by 0.0518 from 656 to 486 nm, for an Abbe number of 20.9, which doesn't count, since the crystal absorbs at or near those wavelengths.", "Sunlight (AM1.5G) offers 28.3 mA/cm² above the band gap of 1.52 eV, of which a film 500 nm thick on a mirror, with no reflection at its front, absorbs 18.5. With only the radiative loss of a perfect absorber with that gap, a film's efficiency would be 20.7%.", "The remaining notes are on the crystal's structure and ground state.", "The crystal's relaxation began in space group C2/m with 12 atoms in the primitive cell, and didn't keep that symmetry.", "The magnetic order is undecided, since the lowest states are too close to rank with confidence."]}, "run_times": {"this_property": ["HSE06 single point with band energies (12 atoms, 24 k-points, bands at 8 k-points, spin-polarised): 1.9 min on 16 vCPUs (Intel Xeon).", "r²SCAN+U+rVV10 single point with independent-particle optics (12 atoms, 112 k-points, 141 bands, k·p interpolation between the k-points, spin-polarised): 1.9 min on 16 vCPUs (Intel Xeon).", "r²SCAN+U+rVV10 single point with independent-particle optics (12 atoms, 112 k-points, 1 k-point for the optics, 35 empty bands, spin-polarised): 4.0 min on 16 vCPUs (Intel Xeon).", "Together these used 2.1 vCPU-hours."]}}